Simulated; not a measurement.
{"formula": "SrFeF5", "space_group": "P2_1/c", "property": "surface energy and band edges", "of": {"face": "(0 1 1)", "termination": "F (out of FeF), with F at 0.34 Å, SrF2 at 1.09 Å, Fe at 1.46 Å, 3 F at 1.77 Å, F at 2.10 Å, Fe (out of FeF) at 2.43 Å and 2 F at 2.57 Å beneath it as cut"}, "method": {"name": "r²SCAN+U (U = 2.5 eV on Fe) on a slab", "program": "dft"}, "notes": ["The cut isn't flat, but goes round some atoms.", "The cut breaks 12.2 Sr–F (2.48 to 2.87 Å) and 1.7 Fe–F (2.01 Å) bonds per nm², for the two new faces together.", "With a U, the d or f electrons at a face may have several states, and no other was sought.", "The slab is bare and stoichiometric. A learned potential (PET-OMat) chose its cut and starting positions, from which r²SCAN+U relaxed it, with its middle held.", "The remaining notes are on the crystal's structure and ground state.", "In our tests on five chlorides and bromides, the gap in r²SCAN with a U was up to 1.5 eV too narrow. We have tested no fluoride, whose gap may be several eV too narrow.", "r²SCAN+U can choose the wrong magnetic order, or give one to a crystal that really has none."], "caution": "Some of these results are doubtful; see the notes after them.", "structure": {"cell": {"a": 7.048, "b": 7.271, "c": 14.697, "beta": 95.29}, "sites": [["Sr", "4e", 0.0003, 0.1526, 0.1381], ["Sr", "4e", 0.3095, 0.1555, 0.4134], ["Fe", "4e", 0.1893, 0.6829, 0.1247], ["Fe", "4e", 0.4933, 0.6186, 0.3384], ["F", "4e", 0.0036, 0.0117, 0.6081], ["F", "4e", 0.0288, 0.6912, 0.7062], ["F", "4e", 0.0412, 0.6755, 0.5338], ["F", "4e", 0.304, 0.0029, 0.9048], ["F", "4e", 0.3133, 0.1614, 0.2432], ["F", "4e", 0.3167, 0.197, 0.0685], ["F", "4e", 0.3167, 0.5526, 0.2291], ["F", "4e", 0.3428, 0.6687, 0.8499], ["F", "4e", 0.3493, 0.5782, 0.0405], ["F", "4e", 0.3927, 0.6348, 0.6464]], "relaxed_in": "r²SCAN+U (U = 2.5 eV on Fe)", "starting_structure": "a measured one from the Crystallography Open Database", "slab": {"atoms": 112, "thickness_A": 13.0, "surface_cell": {"a": 7.05, "b": 16.4, "gamma": 85.3}}}, "values": {"surface_energy_J_per_m2": null, "ionisation_energy_eV": null, "electron_affinity_eV": null}, "ground_state": {"method": "r²SCAN+U", "program": "dft", "energy_above_hull_meV_per_atom": 0, "magnetic_order": "antiferromagnetic"}, "notes_on_the_results": {"notes": ["More than 3.5 Å below the face, neighbouring atoms move 0.5 Å against each other as the slab relaxes, so it may no longer be a piece of this crystal. So its figures are unreliable, and none is given as a value."], "on_the_method": {"known_error": "None applies, since it gives no value."}}, "run_times": {"this_property": ["The learned potential PET-OMat, first guess at the structure, which DFT may not use (56 atoms): 14 s on 4 vCPUs (AMD EPYC).", "The learned potential PET-OMat, screening and relaxations of candidate slabs, 6 runs: from 13 s (at most 96 atoms) to 33 min (at most 200 atoms, 14 faces) on 16 vCPUs (AMD EPYC), summing to 45 min.", "r²SCAN+U relaxation in a fixed cell, 7 runs (spin-polarised, cell with vacuum): from 82 s (56 atoms, 9 k-points, 6 steps) to 8.2 min (168 atoms, 6 k-points, 5 steps) on 16 vCPUs (AMD EPYC), summing to 25 min.", "r²SCAN+U single point, 13 runs (spin-polarised): from 21 s (56 atoms, 4 k-points, cell with vacuum) to 4.5 min (168 atoms, 6 k-points, cell with vacuum) on 16 vCPUs (AMD EPYC), summing to 19 min.", "r²SCAN+U single point with band energies, 5 runs (spin-polarised): from 19 s (56 atoms, 8 k-points, bands at 1 k-point) to 13 min (168 atoms, 6 k-points, bands at 17 k-points, cell with vacuum) on 16 vCPUs (AMD EPYC), summing to 24 min.", "HSE06 single point with band energies (56 atoms, 8 k-points, bands at 1 k-point, spin-polarised): 80 s on 32 vCPUs (AMD EPYC).", "HSE06 single point, 3 runs (spin-polarised, cell with vacuum): from 1.8 min (56 atoms, 4 k-points) to 4.4 min (112 atoms, 2 k-points) on 16 vCPUs (AMD EPYC), summing to 8.1 min.", "Together these used 33 vCPU-hours.", "These runs were for 4 cuts of its faces together."]}}